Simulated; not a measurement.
{"formula": "TiCo2Ni", "space_group": "P4/mmm", "property": "relaxed structure and formation energy", "method": {"name": "r²SCAN", "program": "dft", "known_error": "On magnetic metals in our tests, it missed measured formation enthalpies by 0.08 eV per atom and volumes by 2% on average. Its competing phases and elements may have used any of our builds. Put on one zero, their energies agreed within 0.13 meV per atom in nine of ten, but about one magnetic run in fifty ended in another state."}, "notes": ["A learned potential took the relaxation's first steps, and DFT finished it. No distortion of lower symmetry was looked for, except any that an order of spins or orbitals brings, so the crystal may be unstable against one.", "The hull is built from a list of measured and predicted phases of these elements, in the same method. Most of those were relaxed by a learned potential and then loosely by DFT, which in a few left the potential's cell as it was.", "In our tests the cohesive energies of 22 transition metals missed by 0.4 eV per atom on average, and a compound carries its elements' errors in proportion.", "The states at the Fermi level are averaged over about 0.1 eV.", "The formation energy is relative to ω-Ti (lower in r²SCAN than its usual form), ferromagnetic fcc Co (lower in r²SCAN than its usual form) and ferromagnetic fcc Ni.", "r²SCAN puts the magnetic metals Cr, Fe and Co too low in energy beside many of their compounds, so one that has been made can seem unstable, most of all where that element is among its competing phases. In our tests, the formation energies of CoSb, Co₂P, Zr₂Co, HfCo₂, FeGe, FeSi and Cr₃Si lay about 0.1 to 0.2 eV per atom above measured ones, but those of Pt's alloys with Cr or Fe (CrPt₃, FePt, FePt₃ and Fe₃Pt) lay about as far below.", "r²SCAN can give a metal moments that are too large, or that the real one lacks, and can choose the wrong order."], "values": {"formation_energy_eV_per_atom": -0.271, "energy_above_hull_meV_per_atom": 20, "cohesive_energy_eV_per_atom": 4.97, "band_gap_eV": 0.0, "states_at_fermi_level_per_eV_per_atom": 0.53, "unenhanced_sommerfeld_coefficient_mJ_per_K2_per_mol_of_atoms": 1.25, "density_g_per_cm3": 8.06, "volume_Å3_per_atom": 11.56, "magnetic_order": "ferrimagnetic", "kind_of_order_is_decided_in_this_method": true, "net_moment_μB_per_formula_unit": 1.81, "dimensions_of_bonding": 3, "is_polar": false, "nearest_neighbours_Å": {"Co–Co": 2.5, "Ti–Ni": 2.5}, "neighbours": {"Ti": "4 Ni at 2.50 Å and 8 Co at 2.56 Å [cuboctahedron]", "Co": "4 Co at 2.50 Å, 4 Ti at 2.56 Å and 4 Ni at 2.56 Å [cuboctahedron]", "Ni": "4 Ti at 2.50 Å and 8 Co at 2.56 Å [cuboctahedron]"}, "shortest_distances_of_other_pairs_Å": {"Ti–Ti": 3.54, "Ni–Ni": 3.54}, "lowest_mixture_of_other_formulas": [{"formula": "TiCo", "space_group": "Pm-3m", "share_of_atoms": 0.333, "formation_energy_eV_per_atom": -0.408, "structure_is_from": "the Materials Project"}, {"formula": "TiNi3", "space_group": "P6_3/mmc", "share_of_atoms": 0.333, "formation_energy_eV_per_atom": -0.465, "structure_is_from": "the Materials Project"}, {"formula": "Co", "share_of_atoms": 0.333}], "energy_above_that_mixture_meV_per_atom": 20}, "structure": {"cell": {"a": 3.539, "c": 3.692}, "sites": [["Ti", "1a", 0, 0, 0], ["Co", "2e", 0, 0.5, 0.5], ["Ni", "1c", 0.5, 0.5, 0]], "relaxed_in": "r²SCAN", "before_relaxation": {"source": "a calculated one from the Alexandria database", "space_group": "P4/mmm", "cell": {"a": 3.606, "c": 3.596}, "sites": [["Ti", "1a", 0, 0, 0], ["Co", "2e", 0, 0.5, 0.5], ["Ni", "1c", 0.5, 0.5, 0]]}}, "notes_on_the_results": {"notes": ["Another structure of this formula, one built by analogy with a form of TiMnCo₂, in space group Fm-3m, lies 142 meV per atom above the crystal.", "The relaxed crystal is itself among the listed phases, one from Alexandria."]}, "run_times": {"relaxation_and_ground_state": ["The learned potential PET-OMat, first guess at the structure, which DFT may not use (4 atoms): 8 s on 4 vCPUs (AMD EPYC).", "r²SCAN single point (4 atoms, 200 k-points, spin-polarised): 14 s on 4 vCPUs (Intel Xeon).", "r²SCAN relaxation (4 atoms, 864 k-points, spin-polarised, 7 steps): 22 s on 4 vCPUs (Intel Xeon).", "r²SCAN relaxation, 4 runs (spin-polarised): from 7 s (8 atoms, 400 k-points, 4 steps) to 26 s (8 atoms, 432 k-points, 7 steps) on 16 vCPUs, summing to 66 s.", "r²SCAN single point, 13 runs: from 7 s (4 atoms, 686 k-points, light settings) to 41 s (8 atoms, 968 k-points, spin-polarised) on 4 vCPUs (Intel Xeon), summing to 4.3 min.", "r²SCAN single point with band energies (4 atoms, 4,394 k-points, bands at 397 k-points, spin-polarised): 15 s on 16 vCPUs (Intel Xeon).", "Together these used 42 vCPU-minutes."]}}